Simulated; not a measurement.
{"formula": "BaZn5", "space_group": "P6/mmm", "property": "Bader charges", "method": {"name": "r²SCAN, with Bader's analysis of the density", "program": "our DFT code", "known_error": "In our tests on over 100 crystals, our DFT code's and VASP's mean charges of an element differed by 0.01 e in the median, and by about 0.3 e at most, in perchlorates, where our DFT code's match a calculation with all the electrons."}, "notes": ["Sites are numbered by element in the order of the structure's list, and are given only where an element's atoms differ by 0.05 e or more.", "A Bader charge is not an oxidation state: in a salt it's usually smaller, and in an alloy it also counts how the atoms share the space.", "Our own script averages the atoms' charges, and gives any maximum of the density on a bond between two like atoms of a non-metal or metalloid to those atoms.", "Electrons between the atoms, as in an electride, count as an atom's unless the density has a maximum there."], "structure": {"cell": {"a": 5.668, "c": 4.24}, "sites": [["Ba", "1a", 0, 0, 0], ["Zn", "2c", "1/3", "2/3", 0], ["Zn", "3g", 0.5, 0, 0.5]], "relaxed_in": "r²SCAN", "starting_structure": "a calculated one from the Alexandria database"}, "values": {"mean_charges_e": {"Ba": 1.11, "Zn": -0.22}, "charges_of_unlike_sites_e": {"Zn1": -0.17, "Zn2": -0.26}, "mean_basin_volumes_Å3": {"Ba": 25.8, "Zn": 18.4}}, "ground_state": {"method": "r²SCAN", "program": "our DFT code", "energy_above_hull_meV_per_atom": 80, "magnetic_order": "none"}, "notes_on_the_results": {"notes": ["The remaining notes are on the crystal's structure and ground state.", "The crystal lies 80 meV per atom above another structure of this formula, one from the Materials Project in space group Cmcm."]}, "run_times": {"this_property": ["Our DFT code, r²SCAN single point with Bader charges (6 atoms, 972 k-points): 24 s on 4 vCPUs (Intel Xeon)."]}}